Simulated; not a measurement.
{"formula": "Lu3Mg2CrS8", "space_group": "R-3m", "property": "Bader charges", "method": {"name": "r²SCAN, with Bader's analysis of the density", "program": "our DFT code", "known_error": "In our tests on over 100 crystals, our DFT code's and VASP's mean charges of an element differed by 0.01 e in the median, and by about 0.3 e at most, in perchlorates, where our DFT code's match a calculation with all the electrons."}, "notes": ["Sites are numbered by element in the order of the structure's list, and are given only where an element's atoms differ by 0.05 e or more.", "A Bader charge is not an oxidation state: in a salt it's usually smaller, and in an alloy it also counts how the atoms share the space.", "Our own script averages the atoms' charges, and gives any maximum of the density on a bond between two like atoms of a non-metal or metalloid to those atoms.", "The remaining notes are on the crystal's structure and ground state.", "r²SCAN can choose the wrong magnetic order, or give one to a crystal that really has none."], "caution": "The crystal's structure or ground state is in some doubt; see the notes after the results.", "structure": {"cell": {"a": 7.644, "c": 18.498}, "sites": [["Lu", "9d", 0.5, 0, 0.5], ["Mg", "6c", 0, 0, 0.3744], ["Cr", "3a", 0, 0, 0], ["S", "6c", 0, 0, 0.2442], ["S", "18h", 0.1531, 0.8469, 0.079]], "relaxed_in": "r²SCAN", "starting_structure": "a calculated one from the Materials Project"}, "values": {"mean_charges_e": {"Lu": 2.0, "Mg": 1.69, "Cr": 1.46, "S": -1.35}, "charges_of_unlike_sites_e": {"S1": -1.42, "S2": -1.33}, "mean_basin_volumes_Å3": {"Lu": 13.5, "Mg": 6.7, "Cr": 10.4, "S": 31.0}}, "ground_state": {"method": "r²SCAN", "program": "our DFT code", "energy_above_hull_meV_per_atom": 38, "magnetic_order": "antiferromagnetic"}, "notes_on_the_results": {"notes": ["The remaining notes are on the crystal's structure and ground state.", "Without a U, the gap in r²SCAN of a compound with moments on an open d shell can be several times too narrow."]}, "run_times": {"this_property": ["Our DFT code, r²SCAN single point with Bader charges (28 atoms, 64 k-points, spin-polarised): 32 s on 16 vCPUs (Intel Xeon)."]}}